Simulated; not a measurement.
{"formula": "Ba3IrO7", "space_group": "P4/mbm", "property": "magnetic ordering temperature, exchange couplings and magnons", "method": {"name": "r²SCAN linear response, with a classical Monte Carlo", "program": "The DFT code and UppASD 6.0.2"}, "notes": ["These values belong to the calculated collinear order, which may well not be the real one, and another order would have others.", "The spins are turned slightly, with all the electrons free to relax, and the energy is mapped on E = −Σ J e·e over pairs of unit vectors, so a positive J favours parallel spins.", "The Curie–Weiss temperature is much rougher than an ordering temperature, and can have the wrong sign where couplings compete.", "A coupling's neighbours are the number of such pairs that an atom of its first site has, on average.", "An element's sites are numbered as they come in the structure.", "The values leave out spin–orbit coupling.", "The remaining notes are on the crystal's structure and ground state.", "Without a U, r²SCAN can turn an insulating oxide or halide with moments into a metal.", "The magnetic orders were compared without spin–orbit coupling, which is strong on Ir, and can change which is lowest.", "r²SCAN can give a metal moments that are too large, or that the real one lacks, and can choose the wrong order."], "caution": "Some of these results are doubtful; see the notes after them.", "structure": {"cell": {"a": 7.833, "c": 5.663}, "sites": [["Ba", "2a", 0, 0, 0], ["Ba", "4h", 0.1833, 0.6833, 0.5], ["Ir", "2d", 0, 0.5, 0], ["O", "2b", 0, 0, 0.5], ["O", "4g", 0.1701, 0.6701, 0], ["O", "8k", 0.3829, 0.8829, 0.2364]], "relaxed_in": "r²SCAN", "starting_structure": "a calculated one from the Alexandria database"}, "values": {"curie_temperature_K": 22, "mean_field_temperature_K": 27, "curie_weiss_temperature_K": 27, "model_keeps_the_order": true, "magnon_bandwidth_meV": 28, "mean_spins_with_what_they_induce_μB": {"Ir": 1.0}, "chief_couplings": [{"pair": "Ir–Ir", "distance_Å": 5.54, "neighbours": 4, "J_meV": 0.01}, {"pair": "Ir–Ir", "distance_Å": 5.66, "neighbours": 2, "J_meV": 1.89}, {"pair": "Ir–Ir", "distance_Å": 7.83, "neighbours": 4, "J_meV": -0.31}, {"pair": "Ir–Ir", "distance_Å": 7.92, "neighbours": 8, "J_meV": 0.07}, {"pair": "Ir–Ir", "distance_Å": 9.67, "neighbours": 8, "J_meV": 0.18}, {"pair": "Ir–Ir", "distance_Å": 11.08, "neighbours": 2, "J_meV": 0.28}, {"pair": "Ir–Ir", "distance_Å": 11.08, "neighbours": 2, "J_meV": 0.06}, {"pair": "Ir–Ir", "distance_Å": 12.44, "neighbours": 8, "J_meV": 0.08}]}, "ground_state": {"method": "r²SCAN", "program": "dft", "energy_above_hull_meV_per_atom": 112, "magnetic_order": "ferromagnetic", "kind_of_order_is_decided_in_this_method": false}, "notes_on_the_results": {"notes": ["An oxide or a halide without a gap is often a false metal, whose couplings can be far from the real crystal's.", "In this calculation it is a metal. The moments on O1 (0.18 μB) and O2 (0.15 μB) count as induced, and not as spins. Induced moments are by Hirshfeld's partitioning.", "All of one atom's couplings add up to: Ir +7.10 meV. The model fades them out between 12 and 24 Å, and each sum is of the faded ones, though the chief couplings are given whole.", "In the model this order is stable against every small turn, so no spiral, canting or other order lies lower.", "Moments this small change their size as they turn, which the model leaves out, so the temperatures may be wrong by a factor of two or more.", "The magnons are from linear spin-wave theory without anisotropy, and the stiffness D of ħω = Dq² is 211 meV Å², the geometric mean of three principal values that run from 200 to 240. That is an exchange stiffness A of 0.49 pJ/m. But the long waves depend too much on distant couplings for that to be given as a value. The higher magnons would be broadened by the electrons' spin flips. The model holds these small moments at a fixed size, so its magnons may be far off.", "The response is on a k-mesh of 250 points, with a smearing of 0.1 eV.", "A metal's distant couplings converge slowly. In our test on 142 metals of up to 16 atoms, by the force theorem, a k-mesh 1.5 times as fine, with the couplings faded out by 36 Å, changed the mean-field temperature by a median 1%. It changed those stiffnesses and magnon speeds that we would give as values by a median 3%, and one in ten by over 14%, and it reversed the order's stability against small turns in 9 of the metals.", "The remaining notes are on the crystal's structure and ground state.", "The magnetic order is undecided, since the lowest states are too close to rank with confidence."]}, "run_times": {"this_property": ["r²SCAN single point (22 atoms, 48 k-points, spin-polarised, light settings): 28 s on 4 vCPUs (Intel Xeon).", "r²SCAN single point with exchange couplings (22 atoms, 250 k-points, spin-polarised): 23 min on 8 vCPUs (Intel Xeon).", "UppASD, classical Heisenberg Monte Carlo temperature scan with the model's ground state and spin waves (2 spins and 340 couplings per cell, supercells of some thousands of spins): 2.5 min on 2 vCPUs (AMD EPYC).", "Together these used 3.1 vCPU-hours."]}}